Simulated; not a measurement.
{"formula": "Cs2TaNiSe4", "space_group": "C2/c", "property": "relaxed structure and formation energy", "method": {"name": "r²SCAN+rVV10", "program": "dft"}, "notes": ["A learned potential took the relaxation's first steps, and DFT finished it. No distortion of lower symmetry was looked for, except any that an order of spins or orbitals brings, so the crystal may be unstable against one.", "The values with spin–orbit coupling rest on a further run, with no atom moved and the spins started along c. All the others leave it out.", "The hull is built from a list of measured and predicted phases of these elements, in the same method. Most of those were relaxed by a learned potential and then loosely by DFT, which in a few left the potential's cell as it was.", "In our tests the cohesive energies of 22 transition metals missed by 0.4 eV per atom on average, and a compound carries its elements' errors in proportion.", "A label such as Se1 counts that element's sites, in the structure's order.", "r²SCAN's large moments can open a gap in a chalcogenide or pnictide of Fe, Co or Ni that is really a metal, as FeSe is, though a real gap may also be over twice as wide.", "r²SCAN+rVV10 can choose the wrong magnetic order, or give one to a crystal that really has none."], "caution": "Some of these results are doubtful; see the notes after them.", "structure": {"cell": {"a": 14.304, "b": 5.765, "c": 14.428, "beta": 118.52}, "sites": [["Cs", "8f", 0.1806, 0.1413, 0.1059], ["Ni", "4e", 0, 0.3889, 0.25], ["Ta", "4e", 0, 0.894, 0.25], ["Se", "8f", 0.0438, 0.3582, 0.6431], ["Se", "8f", 0.1465, 0.144, 0.3598]], "relaxed_in": "r²SCAN+rVV10", "before_relaxation": {"source": "a calculated one, made by putting other elements into a structure from the Materials Project or the Crystallography Open Database and relaxing it with the learned potential PET-OMat", "space_group": "Fddd", "origin_choice": 2, "cell": {"a": 5.768, "b": 14.894, "c": 26.419}, "sites": [["Cs", "16g", 0.125, 0.125, 0.4475], ["Ni", "8a", 0.125, 0.125, 0.125], ["Ta", "8b", 0.125, 0.125, 0.625], ["Se", "32h", 0.1214, 0.283, 0.3228]]}}, "values": {"formation_energy_eV_per_atom": -1.114, "energy_above_hull_meV_per_atom": 9, "cohesive_energy_eV_per_atom": 4.32, "band_gap_eV": 0.65, "gap_is_direct": false, "least_direct_gap_eV": 0.66, "density_g_per_cm3": 5.22, "volume_Å3_per_atom": 32.67, "magnetic_order": "ferromagnetic", "kind_of_order_is_decided_in_this_method": false, "net_moment_μB_per_formula_unit": 1.0, "formation_energy_with_spin_orbit_eV_per_atom": -1.113, "band_gap_with_spin_orbit_eV": 0.64, "dimensions_of_bonding": 3, "is_polar": false, "nearest_neighbours_Å": {"Ni–Se": 2.39, "Ta–Se": 2.41, "Cs–Se": 3.66}, "neighbours": {"Cs": "8 Se at 3.66 to 3.92 Å", "Ni": "4 Se (2 at 2.39 and 2 at 2.41 Å) and 2 Ta at 2.85 and 2.91 Å [NiSe₄ tetrahedron]", "Ta": "4 Se at 2.41 Å and 2 Ni at 2.85 and 2.91 Å [TaSe₄ tetrahedron]", "Se1": "1 Ta at 2.41 Å, 1 Ni at 2.41 Å (Ta–Se–Ni 74°) and 4 Cs at 3.66 to 3.88 Å", "Se2": "1 Ni at 2.39 Å, 1 Ta at 2.41 Å (Ni–Se–Ta 73°) and 4 Cs at 3.66 to 3.92 Å"}, "lowest_mixture_of_other_formulas": [{"formula": "Cs3TaSe4", "space_group": "Pnma", "share_of_atoms": 0.667, "formation_energy_eV_per_atom": -1.406, "structure_is_from": "Alexandria"}, {"formula": "Ta2Ni3Se8", "space_group": "Pbam", "share_of_atoms": 0.271, "formation_energy_eV_per_atom": -0.685, "structure_is_from": "the Materials Project"}, {"formula": "Ni", "share_of_atoms": 0.062}], "energy_above_that_mixture_meV_per_atom": 9}, "notes_on_the_results": {"notes": ["The lowest orders that were compared lie within 1 meV per magnetic atom of each other, so in this method the crystal would order only below about 10 K, if at all, unless other pairs of spins couple more strongly.", "The crystal's relaxation began in space group Fddd with 16 atoms in the primitive cell, and didn't keep that symmetry.", "Through its 4 Se, Ni shares edges with 2 Ta. Through its 4 Se, Ta shares edges with 2 Ni. That count leaves out Cs.", "The formation energy is relative to bcc Cs, ferromagnetic fcc Ni, bcc Ta and trigonal Se.", "Another structure of this formula, one from Alexandria in space group Fddd, lies 2 meV per atom above the crystal, which counts as a tie, and has nearly the same volume.", "The magnetic order is undecided, since the lowest states are too close to rank with confidence.", "The band gap is indirect, from the zone-boundary point k = (0.5, 0.5, 0) to a point near k = (0.99, 0.16, 0.01). Both edges of the gap belong to the minority spin. The least direct gap within one spin lies at the zone-boundary point k = (0.5, 0.5, 0). Here k is in the reciprocal axes of the conventional cell."], "on_the_method": {"known_error": "On compounds with a large volume per atom in our tests, it missed measured formation enthalpies by 0.06 eV per atom and volumes by 1.7% on average. Its competing phases and elements may have used any of our builds. Put on one zero, their energies agreed within 0.13 meV per atom in nine of ten, but about one magnetic run in fifty ended in another state."}}, "run_times": {"relaxation_and_ground_state": ["The learned potential PET-OMat, first guess at the structure, which DFT may not use (16 atoms): 8 s on 4 vCPUs (Intel Xeon).", "r²SCAN+rVV10 single point, 6 runs (16 atoms): from 17 s (40 k-points, spin-polarised, light settings) to 3.3 min (80 k-points, spin-polarised) on 4 vCPUs, summing to 8.1 min.", "r²SCAN+rVV10 single point, 4 runs (spin-polarised): from 19 s (16 atoms, 40 k-points, light settings) to 2.5 min (32 atoms, 60 k-points) on 16 vCPUs, summing to 5.2 min.", "r²SCAN+rVV10 single point, 6 runs (32 atoms, spin-polarised): from 4 s (20 k-points, light settings) to 9 s (60 k-points) on one H100 GPU, summing to 30 s.", "r²SCAN+rVV10 relaxation (16 atoms, 40 k-points, spin-polarised, 6 steps): 5.5 min on 4 vCPUs (AMD EPYC 7R43).", "r²SCAN+rVV10 relaxation (32 atoms, 60 k-points, spin-polarised, 8 steps): 7.4 min on 16 vCPUs (Intel Xeon).", "r²SCAN+rVV10 single point with band energies, 2 runs (16 atoms, 80 k-points, spin-polarised): 54 s (bands at 76 k-points) and 59 s (bands at 155 k-points) on 16 vCPUs (AMD EPYC).", "r²SCAN+rVV10 single point with band energies (16 atoms, 30 k-points, bands at 19 k-points, spin-polarised): 63 s on 4 vCPUs (AMD EPYC 9R45).", "r²SCAN+rVV10+SOC single point with band energies (16 atoms, 30 k-points, bands at 19 k-points): 61 s on 16 vCPUs (AMD EPYC).", "Together these used 5.1 vCPU-hours and 30 s of an H100."]}}